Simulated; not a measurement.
{"formula": "Sc3Ga5O12", "space_group": "Ia-3d", "property": "orbital make-up of the electronic states", "method": {"name": "r²SCAN, with Löwdin's projections of the states", "program": "our DFT code", "known_error": "In our tests on 61 crystals, our DFT code and VASP agreed within 0.05 eV on a centre and 1 point on a share nine times in ten, but another choice of orbitals often changes a share by 10 to 60% of itself, and typically moves a centre by 0.1 eV, or by 0.3 for an early metal's d and 0.7 for a metal's p."}, "notes": ["Our DFT code projects the states on free atoms' orbitals, made orthogonal by Löwdin's method, and our own script averages over energy, so counts and shares are approximate.", "A shell's centre is the mean energy of the middle 80% of its filled states, over all its element's atoms, and its marks are the means around their 10% and 90% points. Its count includes its share of the bonds, so a formally empty shell has one too.", "What a shell has below the lowest energy that is counted, as in the 2s bands of N, O and F, is left out, so its count can be short.", "Energies are from the valence-band top, and states are counted down to −12 eV, or −17 for Ga 4s. A shell may have gaps between its marks, so its centre is a mean and needn't be a level. Weight in a distant band can pull a mark far out, and the centre too.", "The shares of the highest filled and the lowest empty state are means over any states that are degenerate with them. Those within 0.3 eV can differ, since a flatter band nearby can outweigh that state.", "The rest of the states lies in shells that aren't named, such as most elements' outer s, or in no orbital, as between the atoms. Most metals' empty p shells aren't projected on, so their neighbours' counts and shares take in part of that weight.", "The d shell of Sc is wide enough to take in part of the neighbours' states, so its weight in the filled states can be too high.", "The remaining notes are on the crystal's structure and ground state.", "The gap in r²SCAN is typically 20 to 30% too narrow, by our tests."], "structure": {"cell": {"a": 11.95}, "sites": [["Sc", "24c", 0.125, 0, 0.25], ["Ga", "16a", 0, 0, 0], ["Ga", "24d", 0.375, 0, 0.25], ["O", "96h", 0.0242, 0.0596, 0.6519]], "relaxed_in": "r²SCAN", "starting_structure": "a calculated one from the Alexandria database"}, "values": {"filled_shells": {"Sc 3d": {"electrons_per_atom": 1.1, "centre_eV": -2.32, "lower_mark_eV": -4.8, "upper_mark_eV": -0.7}, "Ga 4s": {"electrons_per_atom": 0.5, "centre_eV": -5.29, "lower_mark_eV": -6.6, "upper_mark_eV": -2.9}, "Ga 4p": {"electrons_per_atom": 0.7, "centre_eV": -3.25, "lower_mark_eV": -5.1, "upper_mark_eV": -1.2}, "O 2p": {"electrons_per_atom": 5.0, "centre_eV": -2.08, "lower_mark_eV": -4.8, "upper_mark_eV": -0.4}}, "shares_within_0.3_eV_of_the_valence_band_top_percent": {"O 2p": 95, "Sc 3d": 1, "Ga 4p": 1, "the rest": 3}, "shares_within_0.3_eV_of_the_conduction_band_bottom_percent": {"Sc 3d": 83, "Ga 4s": 7, "O 2p": 5, "Ga 4p": 1, "the rest": 3}, "shares_of_the_highest_filled_state_percent": {"O 2p": 95, "Sc 3d": 1, "the rest": 4}, "shares_of_the_lowest_empty_state_percent": {"Sc 3d": 56, "Ga 4s": 25, "the rest": 19}}, "ground_state": {"method": "r²SCAN", "program": "our DFT code", "energy_above_hull_meV_per_atom": 51, "magnetic_order": "none"}, "run_times": {"this_property": ["Our DFT code, r²SCAN single point with density of states (80 atoms, 3×3×3 k-mesh, 7×7×7 k-mesh for the density of states): 4.8 min on 16 vCPUs (Intel Xeon)."]}}